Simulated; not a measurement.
{"material": "amorphous Ta₃₁Ti₃₁Bi₁₇Te₂₁ oxide", "nominal_atomic_percent": {"Bi": 5.54, "O": 67.43, "Ta": 10.1, "Te": 6.84, "Ti": 10.1}, "how_its_cells_were_made": "The learned potential PET-MAD-S 1.6 cooled 6 melts of about 102 atoms (starting temperature 4100 to 4400 K) at 90 to 97 K/ps, with its pressure corrected to DFT's, to 45% of their starting temperature, and then to 300 K in a few ps. VASP, in r²SCAN+rVV10 without spin, then relaxed each glass's atoms and volume at 0 K. Springs kept the hot anions from pairing. So fast a quench leaves more disorder than a real glass has, and the composition may really crystallise or unmix.", "cell": "Number 3 of 6. One cell's values scatter about the glass's.", "atoms_in_the_cell": {"Bi": 6, "O": 68, "Ta": 10, "Te": 7, "Ti": 10}, "structure": {"method": "A learned potential's quench, last relaxed in r²SCAN+rVV10 by our DFT code.", "cubic_cell_side_angstrom": 11.321, "positions_angstrom": {"Bi": [[7.52, 4.0, 7.8], [3.35, 11.19, 10.99], [2.52, 3.16, 8.24], [6.68, 7.09, 10.6], [1.75, 7.74, 2.86], [4.79, 5.51, 2.15]], "O": [[6.5, 11.21, 5.45], [6.42, 4.32, 3.15], [6.03, 2.72, 5.5], [10.21, 0.05, 8.13], [10.12, 8.78, 0.86], [0.04, 1.85, 5.27], [10.77, 5.66, 3.28], [0.99, 4.53, 7.81], [10.64, 8.0, 4.7], [10.09, 3.0, 7.89], [10.75, 4.21, 10.49], [8.73, 11.11, 1.34], [8.14, 9.65, 3.55], [1.75, 9.43, 0.68], [6.33, 8.83, 8.89], [8.24, 6.85, 3.86], [5.29, 10.9, 8.0], [8.66, 4.19, 5.02], [3.84, 1.02, 6.22], [2.48, 3.18, 5.7], [6.3, 5.68, 8.47], [0.9, 0.85, 10.0], [5.65, 8.08, 4.4], [3.06, 7.05, 1.02], [0.08, 9.51, 9.98], [9.02, 3.72, 1.91], [4.17, 2.45, 3.75], [8.69, 1.16, 6.04], [3.49, 3.59, 1.4], [1.92, 8.14, 5.12], [3.45, 9.19, 3.23], [4.15, 7.4, 8.72], [6.51, 1.71, 8.12], [10.37, 10.74, 5.07], [7.19, 1.64, 0.59], [6.38, 7.12, 1.74], [4.5, 3.9, 7.17], [7.5, 3.33, 9.84], [8.36, 9.32, 6.33], [9.08, 5.4, 8.02], [7.9, 1.63, 3.29], [4.18, 6.33, 6.25], [5.17, 5.18, 0.03], [8.81, 6.66, 10.88], [5.95, 10.0, 2.27], [0.47, 3.73, 1.52], [1.69, 1.45, 1.11], [1.09, 1.04, 7.32], [5.45, 0.08, 10.97], [0.5, 9.38, 7.28], [2.04, 3.29, 10.45], [4.02, 9.0, 6.57], [2.64, 10.34, 8.71], [3.94, 9.17, 10.56], [7.28, 9.0, 0.19], [0.38, 10.16, 2.77], [3.47, 4.89, 9.26], [1.84, 1.44, 3.69], [7.74, 11.28, 10.06], [11.07, 6.74, 9.07], [4.78, 2.51, 10.22], [10.14, 1.88, 0.1], [8.96, 8.83, 9.26], [0.5, 7.1, 0.16], [3.3, 6.55, 3.7], [3.9, 0.39, 1.95], [10.42, 1.25, 2.68], [1.58, 10.83, 5.13]], "Ta": [[0.69, 10.81, 8.71], [4.31, 9.3, 8.38], [7.02, 10.74, 0.57], [7.39, 3.18, 4.18], [8.38, 10.65, 5.15], [10.35, 1.5, 6.86], [10.73, 4.87, 8.75], [7.0, 8.14, 3.19], [8.9, 1.77, 1.48], [10.21, 7.81, 10.39]], "Te": [[9.82, 6.3, 4.8], [4.24, 3.77, 5.22], [10.4, 4.93, 1.35], [11.21, 10.29, 0.93], [7.77, 10.08, 8.52], [4.55, 10.66, 3.41], [2.24, 7.82, 10.84]], "Ti": [[5.61, 0.87, 6.72], [2.98, 2.06, 2.37], [0.66, 2.42, 11.3], [3.91, 3.93, 10.89], [4.57, 5.77, 8.01], [6.54, 1.85, 10.02], [3.8, 7.69, 5.18], [2.08, 1.22, 5.67], [0.5, 9.31, 5.55], [0.15, 0.5, 3.83]]}}, "density": {"method": "The volume that VASP's r²SCAN+rVV10 gave after the learned potential's quench.", "known_error": "It was 4% from the measured density (root mean square) in 45 oxide glasses and dense films.", "g_per_cm3": 6.32}, "thermal_conductivity": {"method": "Calculated by the harmonic theory of Allen and Feldman, in r²SCAN+rVV10 without spin, by our plane-wave PAW DFT code. That relaxed the cell's atoms again at its volume, to 0.003 eV/Å, and found its force constants by perturbation theory, at 500 eV and Γ. They were interpolated to 4×4×4 wavevectors, with the long-ranged forces of the Born charges. A mode's diffusivity sums its couplings to the others by the heat flux, and we gave that sum's delta function a Gaussian's standard deviation of 1 meV, which is four spacings of the lower half of the modes. The modes have Bose–Einstein statistics, and the structure is frozen at every temperature. Anharmonicity, the long free paths of sound waves, any electrons' heat and a film's interfaces are left out.", "known_error": "It usually reads low, and it failed its check on films. For about 55 bulk oxide glasses at room temperature, it gave a median 0.8 of the measured value, and 0.65 to 1.1 for eight in ten. About a quarter of those were measured as diffusivities, which we multiplied by our own heat capacities. For 19 oxide and nitride films the median was 0.8 too, but that range was 0.5 to 1.6, and it predicted the changes between one laboratory's films no better than assuming none. In–Zn and In–Ga–Zn oxides read 0.45 to 0.75, and no oxide of Hf or Zr could be checked. Other temperatures are nearly unchecked, and the cold values can be much lower still, as Si₃N₄'s was at 100 K.", "cautions": ["Some of these results are doubtful; see the notes after them."], "at_300_k_w_per_m_k": 0.669, "along_x_y_and_z_at_300_k_w_per_m_k": [0.703, 0.612, 0.692], "by_temperature_w_per_m_k": {"100 K": 0.342, "150 K": 0.467, "200 K": 0.557, "250 K": 0.622, "300 K": 0.669, "400 K": 0.728, "500 K": 0.762, "600 K": 0.783}, "notes_on_the_results": {"cautions": ["In this cell, some interpolated modes away from Γ are imaginary, and are left out."]}}, "dielectric_response": {"method": "Perturbation theory in r²SCAN+rVV10 by our DFT code, on a shifted 2×2×2 mesh, with the ions' part from the harmonic modes at Γ. One soft mode can dominate that part in a cell.", "known_error": "These weren't themselves checked against measurements. In 356 oxide cells both constants were a median 2% above those of a method in VASP, whose static constant erred by about 25% against measured oxides. That one was 1.6 to 1.8 times too high for five of nine films with much La or Zr, and only 0.4 to 0.6 of the four highest measured constants, those of Nb₂O₅, SrTa₂O₆, LaLuO₃ and a bismuth borate.", "electronic_dielectric_constant": 4.81, "static_dielectric_constant": 24.1, "mean_born_charges_e": {"Bi": 4.55, "O": -2.56, "Ta": 6.11, "Te": 4.46, "Ti": 5.43}}, "run_times": ["r²SCAN+rVV10 relaxation, perturbation theory with a field and Allen–Feldman sums in our DFT code (101 atoms): 526 s on 16 vCPUs (AMD EPYC)."]}